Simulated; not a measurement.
{"formula": "GaN", "crystal": "GaN", "space_group": "P6_3mc", "property": "how much a point defect lowers the lattice thermal conductivity", "of": {"defect": "F on N's site", "site": "2b (0.3333, 0.6667, 0.3768)", "charge": 2, "unpaired_electrons": 0, "guest's_distance_from_that_site_in_r²SCAN_Å": 0.02, "masses_amu": {"F": 19.0, "N": 14.0}, "1e20_per_cm3_as_percent_of_the_atoms": 0.11}, "series": ["Defects on N's site in GaN, at a charge of +2, as scatterers of heat", "F on N's site in GaN, at each charge, as a scatterer of heat", "F on N's site in different crystals, at a charge of +2, as a scatterer of heat"], "method": {"programs": "VASP 6.6.1 for the forces, phono3py 4.13 for three-phonon scattering and the Boltzmann equation, FourPhonon 1.3 for four-phonon scattering, and our own scripts for the sum over the three lowest branches, isotope scattering (by Tamura's formula), relaxations, force constants and T-matrix", "steps": ["The defect's spin and starting structure were taken from a separate search of ours in VASP, among several structures. By that search's energies in r²SCAN, set against HSE06's band edges, this is its stable charge for Fermi levels from 0 to 2.66 eV above the valence-band top, in a gap of 3.21 eV.", "It was relaxed in r²SCAN in supercells of 72 and 192 sites, and from r²SCAN's structure in HSE06 and in PBEsol in 72, each at that method's own lattice constants, in a uniform background charge. Since one k-point can distort a defect in the small supercell, r²SCAN relaxed it there with 3 symmetric ones, and the force that one alone then leaves was taken out of the other two methods' relaxations. Its distances and stretching constants are given for the large supercell in r²SCAN, and for the small one in the other two.", "In each of those, force constants were calculated for the guest and its first neighbours, and for any far-moved or spin-bearing atoms and their neighbours, by moves of ±0.02 Å, with symmetry used for equivalent atoms. In r²SCAN's small supercell that was done for the nearest 18 atoms, out to about the second neighbours, and every method takes the outer ones' part from there. HSE06 and PBEsol take the change from the small supercell to the large one from r²SCAN. Further out, to about 9 Å, the change in the force constants comes from the defect's strain and the pure crystal's third-order constants.", "Each phonon's rate of scattering is the T-matrix's, which holds to all orders for one defect in an endless crystal (after Mingo and others, 2010). It's averaged over the defect's orientations, multiplied by the concentration, and added to the phonon's other rates. A rate that is given for a frequency is a weighted mean over the phonons within about 12% of it, each scaled to it as the fourth power (or within about 20% and as the square, for the pure crystal's). So near a sharp resonance it can be far from the rate at that very frequency. Mass and bonds interfere, so their separate parts don't add up to the whole. A resonance here is a frequency at which one scattering channel's phase shift rises through an odd multiple of π/2, where that channel scatters as strongly as it can. It may be sharp or very broad, and is counted only if the shift goes on by at least 0.1π before it falls back. The shifts are found with the crystal's spectrum smoothed over about 0.2% of its highest frequency, so a resonance that needs a sharper feature of that spectrum, such as a flat band's edge, isn't counted. In 200 tests on coarser grids of frequencies and wavevectors, 96% gave the same result within 3%. In the others the lowest resonance moved by up to 60%, or was found on only one grid.", "The pure crystal was relaxed in each method, at 0 K and with no thermal expansion. HSE06's was relaxed in r²SCAN with the hybrid's change in the forces and stress added, as found in a supercell of 72 atoms.", "Its harmonic force constants come from moving each atom by ±0.02 Å, in r²SCAN in a supercell of 192 atoms. HSE06's and PBEsol's are those, plus the method's own difference from r²SCAN in 72 atoms. Each supercell has one k-point, away from Γ, and a cutoff of 420 eV. The dipoles' long-range part has VASP's Born charges in PBEsol, and the electronic permittivity in r²SCAN from our DFT code. It's multiplied by 1.05 in HSE06 and 0.91 in PBEsol, as fitted to their distant force constants.", "Its third- and fourth-order constants were fitted to the forces in small, randomly shaken supercells, in r²SCAN and in PBEsol. HSE06 has no fit of its own. It takes r²SCAN's, with the third order multiplied by 0.99, the ratio of the two methods' cubic forces in one shaken supercell.", "The conductivity is the lattice's alone, with three-phonon, four-phonon and natural isotope scattering, and is a mean over directions unless one is named. Relaxation times were summed over a mesh of 10,935 wavevectors, except in the three lowest branches, which our own script summed over 6,000 distinct ones that crowd towards Γ. There the three- and four-phonon rates are interpolated, with the three-phonon ones near Γ calculated on meshes two and four times as fine. For longer waves than were calculated, both are taken to fall as the square of the frequency. What the full solution of the Boltzmann equation adds to the relaxation times' result was taken from a mesh of 2,025 wavevectors, and the tunnelling between branches was added."], "known_error": "This method missed our pass mark against measurements at 300 K. For 11 impurities that give few free carriers, r²SCAN's added thermal resistivity is typically off by a factor of 1.6, either way, where the mark was 1.5. The worst three are off by 2.5 to 3, and the conductivity itself typically by 22%. Of 21 pairs of their samples that differ clearly, 15 are in the right order. A twelfth impurity gave no result. It's much worse for dopants that give free carriers. For five in Si, 3C-SiC and GaN, the measured added resistivity is typically four times r²SCAN's, and can be far more, probably because the carriers' own scattering is left out. So these values aren't those of a crystal with that many free carriers. The change in the force constants is cut off beyond the nearest atoms, in every method alike. Against r²SCAN's own forces for a frozen sound wave, on ten dopants, that put the bonds' part of the scattering off by about 10% in the middle of the acoustic band, and by a typical factor of 1.5 (2.7 at worst) at the lowest frequencies tested, either way. Against published calculations of 12 defects, r²SCAN's added resistivity is within 40% for nine. For three shallow dopants it's about two to four times smaller than theirs, which we haven't explained."}, "results": {"r²SCAN": {"mean_conductivity_at_300_K_without_free_carriers_W_per_m_K": {"pure": 236, "1e17 per cm³": 236, "1e18 per cm³": 231, "1e19 per cm³": 198, "1e20 per cm³": 114, "1e21 per cm³": 47.5}, "defects_per_cm3_that_lower_it_by": {"a tenth": 5.3e+18, "half": 9e+19}, "with_1e20_defects_per_cm3": {"fall_at_300_K_percent": 52, "added_thermal_resistivity_at_300_K_m_K_per_kW": 4.5, "conductivity_at_300_K_with_part_of_the_scattering_W_per_m_K": {"the change of mass alone": 235, "the change of the bonds alone": 115}, "other_conductivities_W_per_m_K": {"across c, at 300 K": {"pure": 234, "with_defects": 115}, "along c, at 300 K": {"pure": 241, "with_defects": 113}, "at 200 K": {"pure": 388, "with_defects": 170}, "at 400 K": {"pure": 169, "with_defects": 87.8}, "at 600 K": {"pure": 106, "with_defects": 62.2}, "with boundaries that limit free paths to 20 nm, at 300 K": {"pure": 21.3, "with_defects": 15.6}, "with boundaries that limit free paths to 100 nm, at 300 K": {"pure": 61.5, "with_defects": 32.1}, "with boundaries that limit free paths to 1000 nm, at 300 K": {"pure": 147, "with_defects": 60.9}}, "below_which_half_of_the_heat_is_carried_by_relaxation_times_at_300_K": {"frequency_THz": {"pure": 3.5}, "free_path_nm": {"pure": 350}}, "mean_scattering_rates_of_phonons_at_300_K_per_ns": {"1 THz": {"by_the_defects": 0.059, "by_their_mass_alone": 0.00022, "by_their_bonds_alone": 0.058, "in_the_pure_crystal": 1.3}, "1.5 THz": {"by_the_defects": 0.35, "by_their_mass_alone": 0.0011, "by_their_bonds_alone": 0.35, "in_the_pure_crystal": 2.2}, "2 THz": {"by_the_defects": 1.5, "by_their_mass_alone": 0.0035, "by_their_bonds_alone": 1.5, "in_the_pure_crystal": 3.9}, "3 THz": {"by_the_defects": 44, "by_their_mass_alone": 0.018, "by_their_bonds_alone": 43, "in_the_pure_crystal": 12}, "4 THz": {"by_the_defects": 82, "by_their_mass_alone": 0.072, "by_their_bonds_alone": 83, "in_the_pure_crystal": 30}, "6 THz": {"by_the_defects": 71, "by_their_mass_alone": 0.11, "by_their_bonds_alone": 62, "in_the_pure_crystal": 27}}}, "lowest_resonance": {"frequency_THz": 3.3}, "the_guest's_neighbours": [{"to": "3 Ga", "distance_Å": 2.2, "stretching_constant_eV_per_Å2": -0.5}, {"to": "1 Ga", "distance_Å": 2.29, "stretching_constant_eV_per_Å2": -0.9}], "N's_neighbours_in_the_pure_crystal": [{"to": "4 Ga", "distance_Å": 1.95, "stretching_constant_eV_per_Å2": 8.2}], "principal_stiffnesses_against_moving_that_atom_alone_eV_per_Å2": {"F": [3.6, 3.7, 3.7], "N in the pure crystal": [19.4, 19.4, 19.5]}}, "HSE06": {"mean_conductivity_at_300_K_without_free_carriers_W_per_m_K": {"pure": 234, "1e17 per cm³": 234, "1e18 per cm³": 229, "1e19 per cm³": 197, "1e20 per cm³": 114, "1e21 per cm³": 49.0}, "defects_per_cm3_that_lower_it_by": {"a tenth": 5.4e+18, "half": 9.3e+19}, "with_1e20_defects_per_cm3": {"fall_at_300_K_percent": 51, "added_thermal_resistivity_at_300_K_m_K_per_kW": 4.5, "conductivity_at_300_K_with_part_of_the_scattering_W_per_m_K": {"the change of mass alone": 233, "the change of the bonds alone": 116}, "other_conductivities_W_per_m_K": {"across c, at 300 K": {"pure": 235, "with_defects": 116}, "along c, at 300 K": {"pure": 234, "with_defects": 111}, "at 200 K": {"pure": 390, "with_defects": 172}, "at 400 K": {"pure": 167, "with_defects": 88.0}, "at 600 K": {"pure": 104, "with_defects": 62.0}, "with boundaries that limit free paths to 20 nm, at 300 K": {"pure": 21.5, "with_defects": 15.7}, "with boundaries that limit free paths to 100 nm, at 300 K": {"pure": 60.9, "with_defects": 31.8}, "with boundaries that limit free paths to 1000 nm, at 300 K": {"pure": 144, "with_defects": 59.5}}, "below_which_half_of_the_heat_is_carried_by_relaxation_times_at_300_K": {"frequency_THz": {"pure": 3.4}, "free_path_nm": {"pure": 370}}, "mean_scattering_rates_of_phonons_at_300_K_per_ns": {"1 THz": {"by_the_defects": 0.056, "by_their_mass_alone": 0.00021, "by_their_bonds_alone": 0.056, "in_the_pure_crystal": 1.2}, "1.5 THz": {"by_the_defects": 0.35, "by_their_mass_alone": 0.0011, "by_their_bonds_alone": 0.35, "in_the_pure_crystal": 2.1}, "2 THz": {"by_the_defects": 1.6, "by_their_mass_alone": 0.0033, "by_their_bonds_alone": 1.6, "in_the_pure_crystal": 3.9}, "3 THz": {"by_the_defects": 76, "by_their_mass_alone": 0.017, "by_their_bonds_alone": 74, "in_the_pure_crystal": 12}, "4 THz": {"by_the_defects": 83, "by_their_mass_alone": 0.063, "by_their_bonds_alone": 85, "in_the_pure_crystal": 30}, "6 THz": {"by_the_defects": 73, "by_their_mass_alone": 0.1, "by_their_bonds_alone": 66, "in_the_pure_crystal": 29}}}, "lowest_resonance": {"frequency_THz": 3.1}, "the_guest's_neighbours": [{"to": "3 Ga", "distance_Å": 2.18, "stretching_constant_eV_per_Å2": -0.5}, {"to": "1 Ga", "distance_Å": 2.3, "stretching_constant_eV_per_Å2": -1.2}], "N's_neighbours_in_the_pure_crystal": [{"to": "3 Ga", "distance_Å": 1.94, "stretching_constant_eV_per_Å2": 8.1}, {"to": "1 Ga", "distance_Å": 1.95, "stretching_constant_eV_per_Å2": 7.6}], "principal_stiffnesses_against_moving_that_atom_alone_eV_per_Å2": {"F": [3.6, 3.8, 3.8], "N in the pure crystal": [19.4, 19.7, 19.7]}}, "PBEsol": {"mean_conductivity_at_300_K_without_free_carriers_W_per_m_K": {"pure": 221, "1e17 per cm³": 220, "1e18 per cm³": 216, "1e19 per cm³": 187, "1e20 per cm³": 110, "1e21 per cm³": 46.8}, "defects_per_cm3_that_lower_it_by": {"a tenth": 5.7e+18, "half": 9.9e+19}, "with_1e20_defects_per_cm3": {"fall_at_300_K_percent": 50, "added_thermal_resistivity_at_300_K_m_K_per_kW": 4.6, "conductivity_at_300_K_with_part_of_the_scattering_W_per_m_K": {"the change of mass alone": 220, "the change of the bonds alone": 111}, "other_conductivities_W_per_m_K": {"across c, at 300 K": {"pure": 220, "with_defects": 111}, "along c, at 300 K": {"pure": 223, "with_defects": 108}, "at 200 K": {"pure": 367, "with_defects": 166}, "at 400 K": {"pure": 157, "with_defects": 84.4}, "at 600 K": {"pure": 97.0, "with_defects": 59.1}, "with boundaries that limit free paths to 20 nm, at 300 K": {"pure": 20.6, "with_defects": 15.2}, "with boundaries that limit free paths to 100 nm, at 300 K": {"pure": 58.6, "with_defects": 31.1}, "with boundaries that limit free paths to 1000 nm, at 300 K": {"pure": 138, "with_defects": 58.8}}, "below_which_half_of_the_heat_is_carried_by_relaxation_times_at_300_K": {"frequency_THz": {"pure": 3.4}, "free_path_nm": {"pure": 350}}, "mean_scattering_rates_of_phonons_at_300_K_per_ns": {"1 THz": {"by_the_defects": 0.061, "by_their_mass_alone": 0.00024, "by_their_bonds_alone": 0.06, "in_the_pure_crystal": 1.3}, "1.5 THz": {"by_the_defects": 0.37, "by_their_mass_alone": 0.0012, "by_their_bonds_alone": 0.37, "in_the_pure_crystal": 2.4}, "2 THz": {"by_the_defects": 1.6, "by_their_mass_alone": 0.0038, "by_their_bonds_alone": 1.6, "in_the_pure_crystal": 4.1}, "3 THz": {"by_the_defects": 57, "by_their_mass_alone": 0.02, "by_their_bonds_alone": 57, "in_the_pure_crystal": 13}, "4 THz": {"by_the_defects": 73, "by_their_mass_alone": 0.084, "by_their_bonds_alone": 74, "in_the_pure_crystal": 33}, "6 THz": {"by_the_defects": 71, "by_their_mass_alone": 0.099, "by_their_bonds_alone": 60, "in_the_pure_crystal": 29}}}, "lowest_resonance": {"frequency_THz": 3.2}, "the_guest's_neighbours": [{"to": "3 Ga", "distance_Å": 2.18, "stretching_constant_eV_per_Å2": -0.1}, {"to": "1 Ga", "distance_Å": 2.27, "stretching_constant_eV_per_Å2": -0.8}], "N's_neighbours_in_the_pure_crystal": [{"to": "4 Ga", "distance_Å": 1.95, "stretching_constant_eV_per_Å2": 7.9}], "principal_stiffnesses_against_moving_that_atom_alone_eV_per_Å2": {"F": [3.5, 3.6, 3.6], "N in the pure crystal": [18.3, 18.5, 18.5]}}}, "agreement": "At 300 K, 1e20 of these defects per cm³ lower the mean conductivity by 52% in r²SCAN, 51% in HSE06 and 50% in PBEsol. So the methods agree closely on the added resistivity, whose largest value is 1.02 times the smallest. Beside that of the N that it replaces, the guest's mean stiffness is 81% lower in r²SCAN, 81% lower in HSE06 and 81% lower in PBEsol. In every method the change of the bonds alone scatters more than that of mass. The lowest resonance is at 3.3 THz in r²SCAN, 3.1 THz in HSE06 and 3.2 THz in PBEsol.", "structure": {"host": {"cell_in_Å": {"r²SCAN": {"a": 3.189, "c": 5.193}, "HSE06": {"a": 3.184, "c": 5.18}, "PBEsol": {"a": 3.181, "c": 5.182}}, "sites_in_r²SCAN": [["Ga", "2b", 0.3333, 0.6667, 0.0], ["N", "2b", 0.3333, 0.6667, 0.3768]], "starting_structure": "a calculated one from the Materials Project"}, "the_guest's_place_in_r²SCAN_as_fractions_of_the_cell": [0.334, 0.667, 0.38], "nearby_atoms_in_r²SCAN_in_Å_from_the_guest_with_x_along_a_and_y_in_the_plane_of_a_and_b": [["F", 0.0, 0.0, 0.0], ["Ga", 1.8, -1.04, 0.7], ["Ga", 0.0, 2.08, 0.7], ["Ga", -1.81, -1.04, 0.7], ["Ga", 0.0, 0.0, -2.29], ["N", 1.59, -0.92, 2.58], ["N", 0.0, 1.84, 2.58], ["N", -1.6, -0.92, 2.58], ["N", -1.61, 2.76, -0.03], ["N", 1.58, -2.77, -0.03], ["N", 3.19, 0.01, -0.03], ["N", 1.6, 2.76, -0.03], ["N", -3.19, 0.01, -0.03], ["N", -1.59, -2.77, -0.03], ["N", 1.61, -0.93, -2.61], ["N", 0.0, 1.86, -2.61], ["N", -1.61, -0.93, -2.61], ["Ga", 0.0, 0.0, 3.23]]}, "notes": {"on all the methods": ["These values are for this defect alone, spread at random, with no clusters or precipitates. The higher concentrations may be far more than the crystal can dissolve.", "A charged defect comes with free carriers or with other defects that balance its charge, and their own scattering is left out, as is any heat that carriers conduct. For a shallow dopant, the free carriers can scatter more than the dopant does.", "The charge's pull on the ions is included only within the supercell. In 16 tests in r²SCAN, carrying it on to 11 Å by Coulomb's law typically raised the added resistivity by about 10% (from −4 to +21%), so it's probably a little low here, unless other charges screen that pull. The rates at the lowest frequencies typically rose by half, and at most nearly threefold, while some others fell. In 56 more tests it moved the lowest resonance by over 10% in about a tenth, and at most by a factor of two.", "Spin–orbit coupling is left out.", "In r²SCAN, the added resistivity at 1e20 per cm³ changes by 1.7% without the finest mesh of wavevectors, by relaxation times, and by 1.1% if the second neighbours' own force constants come from the strain alone.", "The pure crystal's own force constants and scattering rates were calculated once beforehand, in 599 core-hours, which the runs below leave out.", "VASP prints its BRMIX warning once in a charged cell's first, rough run, since that starts from neutral atoms' density. That one is harmless."]}, "run_times": ["r²SCAN relaxation in VASP, 3 runs (72 to 192 atoms): 609 to 1,649 s each on 32 vCPUs (AMD EPYC, Intel Xeon).", "r²SCAN relaxation in VASP (72 atoms): 301 s on 16 vCPUs (AMD EPYC).", "r²SCAN force constants in VASP, 2 runs (72 atoms): 1,476 to 1,968 s each on 16 vCPUs (AMD EPYC).", "the change in the force constants, and the supercell's stability, 4 runs: 1 to 2 s each on 4 vCPUs (AMD EPYC).", "r²SCAN force constants in VASP, 3 runs (192 atoms): 2,884 to 3,430 s each on 32 vCPUs (AMD EPYC).", "the T-matrix, and the Boltzmann equation in phono3py, 3 runs: 182 to 332 s each on 16 vCPUs (AMD EPYC, Intel Xeon).", "the scattering's phase shifts, for any resonances, 3 runs: 49 to 69 s each on 16 vCPUs (AMD EPYC, Intel Xeon).", "HSE06 relaxation in VASP (72 atoms): 893 s on 32 vCPUs (AMD EPYC).", "HSE06 force constants in VASP, 3 runs (72 atoms): 1,069 to 1,386 s each on 32 vCPUs (AMD EPYC, Intel Xeon).", "PBEsol relaxation in VASP (72 atoms): 132 s on 16 vCPUs (Intel Xeon).", "PBEsol force constants in VASP (72 atoms): 774 s on 16 vCPUs (Intel Xeon)."]}